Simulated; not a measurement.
{"material": "amorphous Al₀.₉Be₀.₁O₀.₈₈N₀.₃₈ on GaN", "family": "amorphous insulators on GaN and silicon carbide", "design": {"channel": "GaN", "host": "Al", "guest": "Be", "share": 0.1, "nitrogen": 0.3}, "what": "one cell of amorphous Al₀.₉Be₀.₁O₀.₈₈N₀.₃₈", "formula": "Al52Be6N22O51", "method": "Quenched from the melt with the learned potential PET-MAD, which also gave the vibrations, and relaxed with its cell in r²SCAN (our DFT code). The gap with vibrations is from one snapshot, so its difference from the gap at rest is noisy. A gap is at Γ. It passes over one filled level for every 20 anions, and up to as many empty ones that are spread over fewer than ten atoms. The optical permittivity is from r²SCAN in VASP.", "check_against_measurements": {"summary": "Barriers for holes were compared with 18 photoemission values from three groups, mostly of simple oxides on GaN. A change of insulator within one group's values was 0.63 eV off, against 1.03 eV for predicting no change, but among the metal oxides alone it was hardly better than predicting no change. Barriers for electrons failed the same check (1.6 eV off, no better than no change), and oxynitrides, the interface's own dipole and the other properties are unchecked.", "properties": {"barrier for holes": {"bar": "missed, with an error in a change of 0.63 eV, where 0.5 was allowed and predicting no change gives 1.03", "least_change_taken_as_resolved": "0.65 eV"}}, "failed": {"barrier for electrons": "an error in a change of 1.63 eV, against a bar of 0.50 and 1.60 for predicting no change"}}, "known_limit": "Against 12 measured cases on GaN and SiC, ten of this method's conduction edges were within about 0.8 eV, as often high as low. MgO's was about 3 eV too low, and that of an oxide of Al and Ti 1.5 eV too high. So a change in the barrier for electrons between insulators was no better than predicting none.", "caveats": ["By our own rule, a cell is partly crystallised if its cations' strongest Bragg peak is over half a perfect crystal's. Glassy ones have 0.15 to 0.4 of it, and some lie between.", "The hybrid's gaps of these glasses can miss those of real films by about 2 eV either way. Silica's is 9.9 eV against a measured 8.9 (Afanas'ev and Stesmans, 2000), and MgO's barriers on GaN are 2.3 eV for holes and 0.1 for electrons, against a measured 1.2 and 2.8 (Supardan and colleagues, 2019)."], "quench_ps": 13.8, "partly_crystallised": false, "gap_ev": {"r2scan": 3.067, "hse06": 3.919, "dielectric_dependent_pbe0": 5.239, "dielectric_dependent_pbe0_with_vibrations": 5.157}, "cations": {"Al": {"anions_around": 4.154, "median_bond_angstrom": 1.825}, "Be": {"anions_around": 3.5, "median_bond_angstrom": 1.68}}, "largest_force_left_ev_angstrom": 0.058, "structure_from_learned_potential": {"lattice_angstrom": [[11.496, 0.0, 0.0], [0.0, 11.496, 0.0], [0.0, 0.0, 11.496]], "sites_fractional": [["O", 0.3994, 0.9122, 0.034], ["N", 0.2298, 0.6935, 0.6916], ["O", 0.4144, 0.5479, 0.6933], ["Al", 0.7782, 0.5446, 0.2745], ["Al", 0.2377, 0.202, 0.5134], ["Al", 0.1505, 0.4259, 0.415], ["O", 0.2057, 0.2794, 0.9145], ["N", 0.0085, 0.6535, 0.5366], ["Al", 0.4734, 0.3986, 0.1405], ["O", 0.9898, 0.1719, 0.9927], ["Al", 0.7686, 0.9048, 0.1027], ["Be", 0.7532, 0.8893, 0.4882], ["O", 0.6424, 0.6339, 0.2634], ["Al", 0.3154, 0.3859, 0.9252], ["Be", 0.5515, 0.0154, 0.697], ["O", 0.5696, 0.7023, 0.021], ["Al", 0.6563, 0.6799, 0.4132], ["Al", 0.0576, 0.6909, 0.379], ["O", 0.062, 0.0278, 0.296], ["Al", 0.5228, 0.6719, 0.166], ["Al", 0.7281, 0.443, 0.7184], ["Al", 0.9746, 0.3942, 0.799], ["O", 0.8648, 0.1728, 0.6105], ["Al", 0.9651, 0.9522, 0.394], ["N", 0.7949, 0.5831, 0.9572], ["O", 0.9564, 0.9089, 0.9157], ["Al", 0.7765, 0.1873, 0.7502], ["O", 0.6344, 0.836, 0.4261], ["O", 0.3585, 0.2064, 0.4096], ["O", 0.5993, 0.6774, 0.5563], ["O", 0.7916, 0.5771, 0.6624], ["O", 0.3377, 0.3736, 0.0804], ["O", 0.8282, 0.3411, 0.7838], ["O", 0.8418, 0.0465, 0.0955], ["N", 0.458, 0.8011, 0.2364], ["Be", 0.388, 0.9031, 0.1668], ["O", 0.3119, 0.048, 0.8483], ["Al", 0.5017, 0.4238, 0.72], ["Al", 0.8563, 0.4517, 0.0221], ["Al", 0.0669, 0.8287, 0.9832], ["O", 0.0711, 0.503, 0.7454], ["O", 0.1504, 0.9226, 0.0783], ["Al", 0.8839, 0.909, 0.7637], ["Al", 0.9629, 0.2827, 0.5571], ["N", 0.2662, 0.2564, 0.6567], ["O", 0.0372, 0.9366, 0.5277], ["O", 0.6951, 0.9357, 0.2305], ["N", 0.654, 0.2087, 0.4557], ["O", 0.3965, 0.8945, 0.437], ["Al", 0.1226, 0.5983, 0.6333], ["N", 0.1792, 0.7781, 0.3132], ["Al", 0.7125, 0.7109, 0.6605], ["O", 0.441, 0.4426, 0.4837], ["N", 0.0041, 0.4206, 0.9552], ["Al", 0.8814, 0.5524, 0.5327], ["Al", 0.4811, 0.7959, 0.5286], ["O", 0.4265, 0.7598, 0.8493], ["O", 0.4416, 0.1029, 0.6776], ["Al", 0.4013, 0.3532, 0.3729], ["O", 0.7265, 0.4049, 0.3094], ["O", 0.8726, 0.8003, 0.1079], ["Al", 0.0303, 0.4653, 0.2001], ["O", 0.6608, 0.1056, 0.654], ["N", 0.8124, 0.002, 0.4207], ["Al", 0.5849, 0.3317, 0.9063], ["N", 0.0526, 0.299, 0.1743], ["O", 0.6633, 0.1992, 0.878], ["O", 0.1866, 0.8453, 0.8859], ["Al", 0.9586, 0.8027, 0.5673], ["Al", 0.6785, 0.3176, 0.1851], ["O", 0.2299, 0.0528, 0.4736], ["N", 0.8925, 0.5382, 0.1644], ["Al", 0.3637, 0.9729, 0.711], ["Al", 0.3555, 0.549, 0.5478], ["O", 0.5057, 0.0452, 0.3276], ["Be", 0.5191, 0.7912, 0.7568], ["N", 0.6147, 0.4752, 0.8305], ["Al", 0.3508, 0.1935, 0.7736], ["Al", 0.1178, 0.5469, 0.9598], ["O", 0.2225, 0.9392, 0.6643], ["Al", 0.7578, 0.1092, 0.5233], ["Al", 0.0892, 0.2912, 0.009], ["Al", 0.565, 0.1845, 0.3267], ["N", 0.5128, 0.3195, 0.2655], ["O", 0.6756, 0.1676, 0.2179], ["O", 0.6392, 0.7299, 0.7935], ["N", 0.8638, 0.3979, 0.5176], ["Al", 0.2816, 0.4881, 0.1703], ["O", 0.6597, 0.9224, 0.9995], ["O", 0.2702, 0.4212, 0.311], ["O", 0.595, 0.3706, 0.0569], ["Al", 0.3315, 0.6367, 0.7994], ["Al", 0.2694, 0.951, 0.9605], ["O", 0.1472, 0.5277, 0.1188], ["Al", 0.5209, 0.8467, 0.9538], ["Al", 0.9115, 0.2144, 0.1268], ["O", 0.8057, 0.3184, 0.0882], ["N", 0.6256, 0.3591, 0.6251], ["Be", 0.601, 0.2245, 0.5891], ["Al", 0.7781, 0.0668, 0.2711], ["N", 0.8165, 0.0462, 0.8251], ["Al", 0.1625, 0.921, 0.2354], ["N", 0.8037, 0.8389, 0.6173], ["O", 0.5466, 0.9734, 0.8368], ["N", 0.437, 0.3183, 0.8386], ["O", 0.3873, 0.6811, 0.4654], ["O", 0.0357, 0.3015, 0.6911], ["O", 0.3035, 0.9841, 0.2414], ["N", 0.4881, 0.8812, 0.6565], ["O", 0.894, 0.173, 0.2765], ["Al", 0.3567, 0.0396, 0.382], ["Al", 0.334, 0.7767, 0.3529], ["Al", 0.7159, 0.3576, 0.4687], ["O", 0.4279, 0.5488, 0.1728], ["Al", 0.8903, 0.6628, 0.054], ["N", 0.2036, 0.4842, 0.5518], ["N", 0.0939, 0.2684, 0.4443], ["Be", 0.1622, 0.9727, 0.552], ["O", 0.0623, 0.53, 0.3391], ["O", 0.0354, 0.6798, 0.9873], ["N", 0.267, 0.5358, 0.9047], ["O", 0.0074, 0.8278, 0.7176], ["O", 0.7921, 0.6101, 0.4162], ["Al", 0.6512, 0.6148, 0.9068], ["Al", 0.0469, 0.1955, 0.306], ["O", 0.9442, 0.8012, 0.3811], ["Al", 0.6669, 0.0423, 0.8967], ["Al", 0.9118, 0.0489, 0.9543], ["Al", 0.5643, 0.905, 0.3051], ["Al", 0.1708, 0.3776, 0.6733], ["Al", 0.1602, 0.8207, 0.7376]]}, "structure_after_r2scan": {"lattice_angstrom": [[11.495, -0.128, 0.3], [-0.128, 11.257, -0.05], [0.3, -0.05, 11.651]], "sites_fractional": [["O", 0.3987, 0.9105, 0.0351], ["N", 0.2352, 0.6986, 0.687], ["O", 0.4125, 0.5433, 0.6896], ["Al", 0.7757, 0.5429, 0.2797], ["Al", 0.2359, 0.2049, 0.5126], ["Al", 0.1512, 0.4259, 0.4119], ["O", 0.2139, 0.2784, 0.9083], ["N", 0.0123, 0.6495, 0.5317], ["Al", 0.4728, 0.3932, 0.1356], ["O", 0.9943, 0.1747, 0.9817], ["Al", 0.7698, 0.9151, 0.1012], ["Be", 0.7504, 0.8825, 0.4941], ["O", 0.6401, 0.6311, 0.2692], ["Al", 0.3195, 0.3943, 0.926], ["Be", 0.5509, 0.0181, 0.7025], ["O", 0.5706, 0.6977, 0.0244], ["Al", 0.6421, 0.6691, 0.4221], ["Al", 0.0606, 0.6879, 0.3749], ["O", 0.0647, 0.0254, 0.2962], ["Al", 0.5279, 0.6693, 0.1708], ["Al", 0.7297, 0.4387, 0.7132], ["Al", 0.9745, 0.3966, 0.7987], ["O", 0.8626, 0.1705, 0.6092], ["Al", 0.9632, 0.9497, 0.3948], ["N", 0.7958, 0.5836, 0.9675], ["O", 0.9616, 0.9125, 0.905], ["Al", 0.7751, 0.1842, 0.7488], ["O", 0.6247, 0.8317, 0.4303], ["O", 0.3631, 0.2084, 0.4102], ["O", 0.5936, 0.6771, 0.5685], ["O", 0.7912, 0.5774, 0.6607], ["O", 0.3377, 0.3731, 0.0771], ["O", 0.8274, 0.3413, 0.7824], ["O", 0.8397, 0.0562, 0.078], ["N", 0.4614, 0.8028, 0.2355], ["Be", 0.3922, 0.9057, 0.1674], ["O", 0.3153, 0.049, 0.8456], ["Al", 0.5052, 0.4279, 0.7259], ["Al", 0.8586, 0.4515, 0.0266], ["Al", 0.0599, 0.8365, 0.9871], ["O", 0.0755, 0.5043, 0.7392], ["O", 0.1526, 0.9231, 0.0793], ["Al", 0.8821, 0.9032, 0.7608], ["Al", 0.9609, 0.2833, 0.5551], ["N", 0.2646, 0.256, 0.6563], ["O", 0.0324, 0.9366, 0.5259], ["O", 0.7045, 0.9344, 0.237], ["N", 0.6451, 0.1981, 0.4612], ["O", 0.3865, 0.8939, 0.4436], ["Al", 0.1274, 0.6022, 0.6268], ["N", 0.1868, 0.7729, 0.3109], ["Al", 0.707, 0.7085, 0.6652], ["O", 0.4559, 0.4484, 0.4693], ["N", 0.0076, 0.4229, 0.9526], ["Al", 0.8781, 0.5519, 0.5281], ["Al", 0.4775, 0.8015, 0.5321], ["O", 0.4294, 0.762, 0.8517], ["O", 0.4505, 0.1204, 0.679], ["Al", 0.4035, 0.3577, 0.3662], ["O", 0.7227, 0.3995, 0.3137], ["O", 0.8803, 0.8139, 0.0991], ["Al", 0.0281, 0.4621, 0.2001], ["O", 0.6616, 0.1, 0.6607], ["N", 0.8105, 0.9979, 0.4287], ["Al", 0.5856, 0.3326, 0.9044], ["N", 0.0521, 0.2953, 0.1683], ["O", 0.6592, 0.1952, 0.877], ["O", 0.1835, 0.8467, 0.8843], ["Al", 0.9582, 0.7985, 0.5673], ["Al", 0.6747, 0.3153, 0.1853], ["O", 0.2257, 0.0545, 0.4723], ["N", 0.894, 0.5406, 0.1683], ["Al", 0.357, 0.9882, 0.699], ["Al", 0.3652, 0.5457, 0.5447], ["O", 0.5045, 0.0401, 0.3276], ["Be", 0.5229, 0.8256, 0.7679], ["N", 0.6188, 0.4794, 0.8293], ["Al", 0.3387, 0.2048, 0.7822], ["Al", 0.1212, 0.5525, 0.965], ["O", 0.2142, 0.9496, 0.6638], ["Al", 0.7522, 0.107, 0.5299], ["Al", 0.092, 0.2927, 0.0034], ["Al", 0.5594, 0.1843, 0.3328], ["N", 0.5125, 0.3149, 0.2573], ["O", 0.6767, 0.1653, 0.2261], ["O", 0.6471, 0.7398, 0.803], ["N", 0.8583, 0.394, 0.5156], ["Al", 0.2819, 0.489, 0.1693], ["O", 0.6548, 0.9251, 0.0084], ["O", 0.2732, 0.4205, 0.3079], ["O", 0.5984, 0.3675, 0.053], ["Al", 0.3334, 0.6433, 0.7944], ["Al", 0.2745, 0.9456, 0.9579], ["O", 0.1495, 0.5271, 0.1191], ["Al", 0.5214, 0.8369, 0.9611], ["Al", 0.9086, 0.2041, 0.1224], ["O", 0.8075, 0.3156, 0.0915], ["N", 0.6212, 0.3539, 0.6283], ["Be", 0.5784, 0.2105, 0.6025], ["Al", 0.7701, 0.0705, 0.2937], ["N", 0.8165, 0.0433, 0.8205], ["Al", 0.1658, 0.9171, 0.234], ["N", 0.8035, 0.8361, 0.6171], ["O", 0.5562, 0.9592, 0.8354], ["N", 0.4389, 0.3226, 0.8406], ["O", 0.399, 0.6789, 0.4603], ["O", 0.0325, 0.3022, 0.6854], ["O", 0.3057, 0.9855, 0.2419], ["N", 0.4819, 0.8927, 0.656], ["O", 0.8952, 0.1639, 0.2733], ["Al", 0.3539, 0.0369, 0.381], ["Al", 0.3375, 0.7743, 0.3543], ["Al", 0.7078, 0.3523, 0.4742], ["O", 0.4298, 0.5461, 0.1725], ["Al", 0.8905, 0.6666, 0.06], ["N", 0.21, 0.484, 0.5444], ["N", 0.093, 0.2671, 0.4402], ["Be", 0.1559, 0.9742, 0.5523], ["O", 0.062, 0.5244, 0.3373], ["O", 0.0368, 0.6824, 0.9923], ["N", 0.2687, 0.5428, 0.9038], ["O", 0.0054, 0.8196, 0.7135], ["O", 0.783, 0.6082, 0.4213], ["Al", 0.659, 0.617, 0.9088], ["Al", 0.0467, 0.1935, 0.2999], ["O", 0.948, 0.7962, 0.376], ["Al", 0.6687, 0.0376, 0.8989], ["Al", 0.9141, 0.0538, 0.9397], ["Al", 0.568, 0.9011, 0.3061], ["Al", 0.1705, 0.3802, 0.669], ["Al", 0.1573, 0.8236, 0.7388]]}, "run_times": ["r²SCAN and HSE06 on the channel's crystal in our DFT code (4 atoms): 11 s on 16 vCPUs (Intel Xeon).", "melt, quench and vibrations of the glass with PET-MAD, 6 runs (131 atoms): 2,714 to 2,828 s each on 4 vCPUs (AMD EPYC).", "r²SCAN relaxation of the glass in our DFT code, 6 runs (131 atoms): 137 to 775 s each on 16 vCPUs (Intel Xeon).", "levels of the glass in our DFT code, once with HSE06 and twice with dielectric-dependent PBE0, 6 runs (131 atoms): 195 to 457 s each on 16 vCPUs (Intel Xeon).", "melt and quench of the insulator on the channel with PET-MAD, 10 runs (316 atoms): 913 to 2,798 s each on 16 vCPUs (AMD EPYC, Intel Xeon).", "r²SCAN relaxation of the stack in our DFT code, 10 runs (406 atoms): 286 to 985 s each on 16 vCPUs (Intel Xeon)."]}